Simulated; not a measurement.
{"formula": "ScNpTiO6", "space_group": "P4_2nm", "property": "effective masses", "method": {"name": "r²SCAN without spin–orbit coupling or phonons, as the bare bands' conductivity masses, averaged over each edge's carriers at 300 K", "program": "The DFT code and BoltzTraP2 26.3.1"}, "notes": ["A carrier's mass is the harmonic mean over directions.", "The distance to the next band is the least at one k-point, among the states within 0.1 eV of the edge.", "A density-of-states mass is that of one band with both spins which would hold as many carriers.", "The moments are held in their order, which a real crystal may have lost at 300 K. Another order, even of nearly the same energy, can halve or double a heavy mass.", "Values are capped at 50 mₑ. A heavier mass is only rough, and the interpolation's noise can make it far too light.", "In reality an actinide's 5f bands are much changed by spin–orbit coupling and by correlation, which are left out, so the figures for any edge that is made of them are only a rough guide.", "Coordinates of k are in the reciprocal axes of the conventional cell.", "The remaining notes are on the crystal's structure and ground state.", "A partly filled 5f shell has several states in r²SCAN, and a calculation can end in one that is up to 0.1 eV per atom above the lowest, with another gap and another ranking of the magnetic orders.", "The ground state's moments on neptunium are the spins alone, without the orbital moments that spin–orbit coupling brings. The real moments on neptunium, and their order, may be quite different, or they may vanish.", "r²SCAN puts the filled 5f levels of neptunium too high and the empty ones too low, so the real gap may be much wider than r²SCAN's, as it was by 1.5 to 2 eV in our tests of three dioxides.", "With spin–orbit coupling a gap in r²SCAN is usually too narrow, so it needn't be nearer the real one than the gap without.", "r²SCAN can choose the wrong magnetic order, or give one to a crystal that really has none."], "caution": "Some of these results are doubtful; see the notes after them.", "values": {"electron_mass_mₑ": 4.7, "electron_masses_by_direction_mₑ": {"in the ab plane": 7.4, "along c": 2.7}, "electron_density_of_states_mass_mₑ": 3.4, "effective_density_of_conduction_states_at_300_K_per_cm3": 1.6e+20, "conduction_bottom_at": "Γ", "distance_to_the_next_conduction_band_of_its_spin_eV": 0.0, "distance_to_the_conduction_bottom_of_the_other_spin_eV": 0.42, "hole_mass_mₑ": 13, "hole_masses_by_direction_mₑ": {"in the ab plane": 8.6, "along c": "over 50"}, "hole_density_of_states_mass_mₑ": 17, "effective_density_of_valence_states_at_300_K_per_cm3": 1.8e+21, "valence_top_at": "near k = (0.26, 0.26, 0.05)", "distance_to_the_next_valence_band_of_its_spin_eV": 0.0, "distance_to_the_valence_top_of_the_other_spin_eV": 1.46}, "structure": {"cell": {"a": 4.844, "c": 9.526}, "sites": [["Sc", "2a", 0, 0, 0], ["Np", "2a", 0, 0, 0.3372], ["Ti", "2a", 0, 0, 0.6758], ["O", "4c", 0.1821, 0.1821, 0.8255], ["O", "4c", 0.1882, 0.1882, 0.5124], ["O", "4c", 0.2026, 0.2026, 0.1692]], "relaxed_in": "r²SCAN", "starting_structure": "a calculated one from the Alexandria database"}, "ground_state": {"method": "r²SCAN", "program": "dft", "energy_above_hull_meV_per_atom": null, "magnetic_order": "ferromagnetic"}, "notes_on_the_results": {"notes": ["Holes, whose edge lies at a point near k = (0.26, 0.26, 0.05): 8.56 mₑ in the ab plane and 180 along c, with a harmonic mean of 12.5. Their density-of-states mass, that of one band with both spins which would hold as many carriers as all their valleys do, is 17.4 mₑ. At the edge's own wavevector, the next band of its spin lies 0.13 eV lower. Among the states within 0.1 eV of the edge, that vertical distance falls to zero. The other spin's edge lies about 1.46 eV lower.", "HSE06 puts the conduction bottom at A, so the electrons' masses may differ from these.", "The gap of these bands, 1.01 eV, is well under HSE06's, 3.03, so their edges may be other states than the real ones, or have other shapes.", "The remaining notes are on the crystal's structure and ground state.", "A run with spin–orbit coupling can settle in several states, so it was started both afresh and from the saved density of a run without the coupling. The start from the density gives the values with the coupling, since it ended 32 meV per Np atom below the fresh start, which had a gap of 0.71 eV. These starts can't rule out a still lower state. Each run that read the density was on the DFT code, and its time includes a repeat of the run that saved it."], "on_the_method": {"known_error": "We have no test on magnets or on bands as narrow as its electrons' and holes', whose masses depend strongly on the functional, and whose real carriers often hop as small polarons."}}, "run_times": {"this_property": ["r²SCAN single point with band energies, 7 runs (18 atoms, 200 k-points, spin-polarised): from 35 s (bands at 2 k-points) to 2.5 min (bands at 320 k-points) on 16 vCPUs (Intel Xeon), summing to 9.6 min.", "BoltzTraP2, band interpolation and Boltzmann transport (18 atoms, 11 bands, 283 irreducible k-points): 10 s on 4 vCPUs (AMD EPYC).", "Together these used 2.6 vCPU-hours."]}}